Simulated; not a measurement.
{"formula": "Nb10Sn3Ge3", "space_group": "Fmm2", "property": "electric field gradients and quadrupole couplings", "method": {"name": "r²SCAN", "program": "dft", "known_error": "In our tests on 74 crystals, 83 quadrupole couplings of various elements lay typically 10% from the measured ones, and within 25% four times in five, though small ones can be far off."}, "notes": ["The gradients are for atoms at rest. Vzz is the tensor's principal value of largest size. A coupling is the size of eQVzz/h, for the isotope's tabulated quadrupole moment Q (Stone, IAEA, INDC(NDS)-0833, 2021). A site's number counts its element's sites in the structure's order.", "Spin–orbit coupling is left out, which can move the gradients at and beside Sn. In our tests it moved some heavy elements' by next to nothing, and Bi's in Bi₂Se₃ by over half."], "caution": "Some of these results are doubtful; see the notes after them.", "values": {"sites": {"Nb1": {"Vzz_1e21_V_per_m2": 1.67, "asymmetry": 0.2, "Vzz_axis": "at 73° to its shortest bond (to Ge)", "isotope": "93Nb", "quadrupole_coupling_size_MHz": 12.9, "highest_NQR_line_MHz": 2.14}, "Nb2": {"Vzz_1e21_V_per_m2": 1.44, "asymmetry": 0.22, "Vzz_axis": "at 48° to its shortest bond (to Ge)", "isotope": "93Nb", "quadrupole_coupling_size_MHz": 11.1, "highest_NQR_line_MHz": 1.85}, "Nb3": {"Vzz_1e21_V_per_m2": 2.02, "asymmetry": 0.23, "Vzz_axis": "at 13° to its shortest bond (to Ge)", "isotope": "93Nb", "quadrupole_coupling_size_MHz": 15.6, "highest_NQR_line_MHz": 2.6}, "Nb4": {"Vzz_1e21_V_per_m2": 1.92, "asymmetry": 0.35, "Vzz_axis": "at 36° to its shortest bond (to Ge)", "isotope": "93Nb", "quadrupole_coupling_size_MHz": 14.9, "highest_NQR_line_MHz": 2.46}, "Nb5": {"Vzz_1e21_V_per_m2": 0.96, "asymmetry": 0.18, "Vzz_axis": "towards a neighbouring Ge", "isotope": "93Nb", "quadrupole_coupling_size_MHz": 7.4, "highest_NQR_line_MHz": 1.23}, "Sn1": {"Vzz_1e21_V_per_m2": 11.4, "asymmetry": 0.03}, "Sn2": {"Vzz_1e21_V_per_m2": 10.6, "asymmetry": 0.37}, "Ge1": {"Vzz_1e21_V_per_m2": 9.63, "asymmetry": 0.33, "isotope": "73Ge", "quadrupole_coupling_size_MHz": 45.6, "highest_NQR_line_MHz": 7.54}, "Ge2": {"Vzz_1e21_V_per_m2": 10.6, "asymmetry": 0.09, "isotope": "73Ge", "quadrupole_coupling_size_MHz": 50.1, "highest_NQR_line_MHz": 8.34}}}, "structure": {"cell": {"a": 5.177, "b": 14.948, "c": 14.825}, "sites": [["Nb", "8c", 0, 0.1031, 0], ["Nb", "8c", 0, 0.1022, 0.3596], ["Nb", "8c", 0, 0.1704, 0.7885], ["Nb", "8c", 0, 0.1767, 0.5749], ["Nb", "8d", 0.2483, 0, 0.6891], ["Sn", "4a", 0, 0, 0.5175], ["Sn", "8c", 0, 0.1692, 0.1813], ["Ge", "4a", 0, 0, 0.8511], ["Ge", "8b", 0.25, 0.25, 0.4303]], "relaxed_in": "r²SCAN", "starting_structure": "a calculated one from the Materials Project"}, "ground_state": {"method": "r²SCAN", "program": "dft", "energy_above_hull_meV_per_atom": 11, "magnetic_order": "none"}, "notes_on_the_results": {"notes": ["At Nb5, a coarser mesh of k-points changes the gradient by 25%.", "By Löwdin's projections, Nb1's d orbitals hold 4.37 electrons, and dxy + dx²−y² − (dxz + dyz)/2 − dz² is +0.05, with z along the axis of Vzz; Nb3's d orbitals hold 4.38 electrons, and dxy + dx²−y² − (dxz + dyz)/2 − dz² is +0.05, with z along the axis of Vzz; Nb4's d orbitals hold 4.42 electrons, and dxy + dx²−y² − (dxz + dyz)/2 − dz² is +0.06, with z along the axis of Vzz. These counts move charge from anions to cations, so they compare only between sites with like neighbours, and to about 0.03 electron. A positive imbalance makes Vzz more positive, but uneven p orbitals, which aren't counted, often outweigh it.", "At Sn1, Sn2, Ge1 and Ge2, a coarser mesh of k-points may change the gradient by up to a quarter, or by 0.04 × 10²¹ V/m² where it is small."]}, "run_times": {"this_property": ["r²SCAN single point with electric field gradients, 2 runs (16 atoms): 28 s (320 k-points) and 48 s (648 k-points) on 16 vCPUs (AMD EPYC).", "r²SCAN single point (16 atoms, 320 k-points): 39 s on 16 vCPUs (AMD EPYC).", "Together these used 31 vCPU-minutes."]}}